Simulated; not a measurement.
{"what": "the Si 2p and O 1s XPS lines at a defect", "defect": "Si in place of Ga", "passivant": "H", "place": "2.1 Å into the amorphous InGaZnO₄ from interface 1, amorphous InGaZnO₄ under amorphous Al₂O₃", "stack": "amorphous Al₂O₃ on amorphous InGaZnO₄", "series": ["XPS lines: H beside an impurity on one Ga site of amorphous InGaZnO₄ (at Ga3) in a stack of amorphous Al₂O₃ on amorphous InGaZnO₄, by the impurity"], "model": "The clean cell has 270 atoms and is 11.0 × 11.0 Å in the plane. It repeats 14 Å of amorphous InGaZnO₄ and 11 Å of amorphous Al₂O₃, with no vacuum. The periodic stack has 14 Å of amorphous InGaZnO₄ and 11 Å of amorphous Al₂O₃, with two abrupt interfaces and no hydrogen. Both glasses were melted and quenched together, with walls to keep their cations from mixing, on the learned potential NEP89, and then annealed on the learned potential PET-MAD, while a restraint kept the layers from polarising along the normal. This one was chosen from 8 that r²SCAN relaxed, by their energies, gaps, built-in fields and odd coordinations. r²SCAN aged it by keeping whichever of 630 local disturbances lowered it, and relaxed its atoms and its period at a fixed area. The disorder of so small a cell leaves a built-in field of about 0.4 V/nm in the amorphous InGaZnO₄, in r²SCAN. It is one model of many possible local structures.", "method": "XPS binding energies by ΔSCF in VASP 6.6.1, with plane waves to 420 eV and PAW potentials, in the screened hybrid HSE06, the meta-GGA r²SCAN and the GGA PBEsol, each self-consistent. A binding energy is the total energy with one core electron taken from one atom, less the ground state's, with the atoms held. The valence electrons relax about the hole. The hole is spherical and has no spin, and the other core electrons are frozen, so there are no multiplets, spin–orbit splittings, satellites or widths. The structures were relaxed beforehand in our DFT code's HSE06. The runs have the one k-point (¼, ¼, ¼). The electron leaves the cell, and the hole's periodic images are removed by this study's own solution of Komsa and Pasquarello's model, with the layers' calculated optical permittivities. That leaves a lone hole at its nearest interface, with the thick layer on each side going on for ever, and with any layer of under 8.5 Å between them as it is. No layer has free carriers. The defect has the lowest form that a search found near its site, from starts that were built by rule or proposed by learned potentials. It's named as it was built, and its bonds show what it became. Only a few of the added and near atoms have a hole. Most near ones were picked for a bond to an added atom or for the largest change of their potential in our DFT code, so they aren't typical. Each charge has the spin that a search for lower electronic states found in our DFT code, and keeps it with the hole. Of the charges that stayed at the defect, those given are up to three that HSE06 has lowest as the Fermi level crosses the upper half of the gap of amorphous InGaZnO₄, with the one at its top, and the neutral one of a bare O vacancy. None under −4 was tried, and those over +4 only for some impurities and added protons. The defect's own images are removed by that model too, with static permittivities, and its cell is lined up with the clean stack at the far atoms. The PAW files are Al_GW, Ga_d, H, In_d, O, Si_GW and Zn. VASP's warning from BRMIX comes once, as a charged cell's run starts from neutral atoms' densities, and is harmless there. Where mixing didn't settle, a run went on by direct minimisation, and any error from FEXCP is that first try's.", "known_errors": "Against measurements, this study's HSE06 values (r²SCAN's at metals) were off on average by 0.32 eV (28.4%) in 55 shifts of atoms at interfaces or defects (with the right sign in 50 of the 51 of 0.3 eV or more), 0.33 eV (12.1%) in 16 shifts between layers (with the right sign in 16 of the 16 of 0.3 eV or more) and 0.42 eV (42% of a typical shift of 1 eV) in 38 lines counted from another element's or from a metal's Fermi level. Our marks are 25% with nine right signs in ten for each of the first two groups, and 0.5 eV for the third. By those, the first misses. Without GeO₂'s values, whose miss led us to change Ge's PAW file, the first group was 0.29 eV (26.6%) off, and the first misses. 49 more measured values have no calculated one. A measured peak's assignment to a bonding is itself often inferred, and some were measured on another shell, as Ga's and Ge's 3d. Of the shifts in the first two groups, Si's 36 were 0.20 eV (10.8%) off; O's 12 were 0.50 eV (32.1%) off. As a test of the frozen core, HSE06's shifts between gas molecules were set against all-electron ΔSCF in PySCF: Si 2p was, on average over 5 shifts, 0.26 eV (12%) too large; O 1s was, on average over 15 shifts, 0.02 eV (1%) off. In r²SCAN, a cell of twice the area moved six shifts in three clean stacks by up to 0.04 eV (4% of a shift of 1 eV), and a 4 × 4 mesh of k-points by up to 0.01. A shift between two layers includes this model's interface dipole. Its error can only be judged from the band offsets, which have the functional's own error too. In our DFT code's HSE06 its barrier for holes from amorphous InGaZnO₄ into amorphous Al₂O₃, as a mean over its interfaces, is 1.21 eV (127%) under one laboratory's measurement, and has the opposite sign, so which side's band edge is the higher is probably wrong here. Over this study's defects the size checks average 0.02, 0.03 and 0.07 eV at charges 0, ±1 and ±2 (about 9, 3 and 6% of the initial-state changes), though far-reaching forms have none. At ±3 and ±4, where few have one, the correction for the defect's images averages 0.4 eV (25%). No higher charge has one, so those are the least sure. ", "notes": ["With the defect in charge +2, 6 bonds beyond the defect's own atoms have formed or broken, so the changes include a rearrangement of the stack."], "conventions": "A shift is positive where the binding energy is higher, and counts from a layer's mean line in the clean stack: O 1s from that of the amorphous InGaZnO₄ and O 1s from that of the amorphous Al₂O₃. A mean line is that of the layer's regular inner atoms, with their mean initial state and the mean screening of up to three of them. A shift's initial-state part is that of the core's Kohn–Sham level in the ground state, and its final-state part is the rest, which comes from how the hole is screened. Where both layers have an element, each atom's shift counts from the layer in which it lies. No shift between the two layers is given, since this model's interface dipole is probably far from a real stack's. Each binding energy is calculated as a difference from the same line in a gas, and put on an absolute scale by the measured Si 2p at 107.3 eV in SiH₄ (as given in Ozaki, arXiv:1607.05544, 2016) and O 1s at 539.9 eV in H₂O (as given in Huang, J. Chem. Theory Comput., 20, 7990, 2024). A shift uses no measured value. The valence edge of amorphous InGaZnO₄ is its bulk's, at the layer's middle in the clean stack, in each functional's own bands, and a crystal's includes spin–orbit coupling. Its distance from this cell's last filled level is our DFT code's, with r²SCAN's for PBEsol. A measurement from the Fermi level is higher by that level's height over the edge. An IAO charge is an atom's charge in our DFT code's intrinsic atomic orbitals, in HSE06, without the hole. Atoms keep their numbers in the clean stack. A depth counts from the plane that divides two layers, which an interface's own atoms can lie on either side of. Interface 1 is amorphous InGaZnO₄ under amorphous Al₂O₃. Interface 2 is amorphous InGaZnO₄ over amorphous Al₂O₃. Added atoms follow the last. A change is an atom's binding energy with the defect, less its own in the clean stack. Places in Å count from the defect's centre, with z across the layers. In the model of the images the defect is three Gaussian charges of either sign, at that centre and 4 Å above and below it, which add up to its own and are fitted to the far atoms' levels.", "mean_lines_of_the_clean_stack": [{"line": "O 1s", "layer": "amorphous InGaZnO₄", "inner_atoms": 45, "of_which_a_hole_counts_in_the_mean": 3, "shift_eV": "the zero", "O 1s binding energy from the valence edge of amorphous InGaZnO₄, eV": {"HSE06": 527.74, "r²SCAN": 528.57, "PBEsol": 528.93}, "standard_deviation_of_their_initial_state_shifts_in_PBEsol_eV": 0.34, "slope_of_the_layer's_initial_state_shifts_along_z_in_PBEsol_eV_per_nm": -0.08, "part of the line that is screening by the other layers, in the continuum model, eV": 0.02}, {"line": "O 1s", "layer": "amorphous Al₂O₃", "inner_atoms": 40, "of_which_a_hole_counts_in_the_mean": 3, "shift_eV": "the zero", "standard_deviation_of_their_initial_state_shifts_in_PBEsol_eV": 0.42, "slope_of_the_layer's_initial_state_shifts_along_z_in_PBEsol_eV_per_nm": 0.22, "part of the line that is screening by the other layers, in the continuum model, eV": -0.05}], "the_same_atoms_in_the_clean_stack": [{"atom": "O74", "place": "2.3 Å into the amorphous InGaZnO₄ from interface 1", "bonds_angstrom": {"Ga12": 1.863, "Zn44": 1.959, "Ga3": 2.03}, "bond_angles_degrees": [94, 95, 109], "iao_charge": -0.93, "O 1s shift, eV": {"HSE06": -0.06, "r²SCAN": -0.03, "PBEsol": -0.03}, "parts_of_PBEsol's_shift_eV": {"initial_state": -0.21, "final_state": 0.18}}, {"atom": "O268", "place": "0.7 Å into the amorphous InGaZnO₄ from interface 1", "bonds_angstrom": {"Ga3": 1.816, "Al180": 1.858, "Ga12": 2.02}, "bond_angles_degrees": [96, 97, 135], "iao_charge": -0.85, "O 1s shift, eV": {"HSE06": -0.33, "r²SCAN": -0.3, "PBEsol": -0.29}, "parts_of_PBEsol's_shift_eV": {"initial_state": -0.91, "final_state": 0.62}}], "with_the_defect": [{"charge": "+2", "net_spin_moment_mu_B": 0, "Fermi levels at which our DFT code's HSE06 has it lowest of the charges that stayed at the defect, in eV over the valence edge of amorphous InGaZnO₄ where that layer comes nearest, in a gap of 2.62 eV": [0.0, 2.62], "place": "2.2 Å into the amorphous InGaZnO₄ from interface 1", "new_bonds_angstrom": {"Ga6–O258": 1.94, "Ga14–O115": 2.0, "O74–H272": 0.98, "O103–Si271": 1.68, "O138–Si271": 1.64, "Al146–O213": 2.11, "O266–Si271": 1.61, "O268–Si271": 1.63}, "broken_bonds_angstrom": {"Ga6–O266": 2.89, "Ga14–O138": 3.31, "In40–O103": 3.01}, "atoms_with_a_hole": [{"atom": "Si271", "which": "added", "place": "2.2 Å into the amorphous InGaZnO₄ from interface 1", "bonds_angstrom": {"O266": 1.605, "O268": 1.628, "O138": 1.638, "O103": 1.677}, "iao_charge": 1.67, "Si 2p binding energy from the valence edge of amorphous InGaZnO₄, eV": {"HSE06": 100.0, "r²SCAN": 100.76, "PBEsol": 100.79}}, {"atom": "O74", "which": "bonded to the added H", "place": "2.2 Å into the amorphous InGaZnO₄ from interface 1", "bonds_angstrom": {"H272": 0.981, "Ga12": 1.879, "Zn44": 2.015}, "bond_angles_degrees": [102, 106, 111], "iao_charge": -0.87, "O 1s shift, eV": {"HSE06": 1.92, "r²SCAN": 1.9, "PBEsol": 1.74}, "parts_of_PBEsol's_shift_eV": {"initial_state": 0.83, "final_state": 0.91}, "change_eV": {"HSE06": 1.97, "r²SCAN": 1.93, "PBEsol": 1.77}, "parts_of_PBEsol's_change_eV": {"initial_state": 1.04, "final_state": 0.73}}, {"atom": "O268", "which": "bonded to the added Si", "place": "0.9 Å into the amorphous InGaZnO₄ from interface 1", "bonds_angstrom": {"Si271": 1.628, "Al180": 2.026, "Ga12": 2.027}, "bond_angles_degrees": [92, 128, 134], "iao_charge": -0.86, "O 1s shift, eV": {"HSE06": 1.49, "r²SCAN": 1.5, "PBEsol": 1.39}, "parts_of_PBEsol's_shift_eV": {"initial_state": 0.41, "final_state": 0.98}, "change_eV": {"HSE06": 1.83, "r²SCAN": 1.8, "PBEsol": 1.68}, "parts_of_PBEsol's_change_eV": {"initial_state": 1.32, "final_state": 0.36}}], "near_atoms_angstrom": {"O74": [-0.49, 0.96, -0.02], "Zn44": [1.46, 1.06, 0.48], "O138": [1.73, -0.68, -0.47], "O268": [-0.22, -1.48, 1.23], "Ga12": [-1.48, 0.11, 1.33], "H272": [-0.75, 1.9, 0.0], "Si271": [0.75, -1.9, 0.0], "O103": [-0.23, -2.51, -1.21], "Ga10": [0.09, 1.18, -2.96], "O81": [-1.8, 0.74, -2.65], "O193": [1.59, 2.98, 0.23], "O83": [-2.27, 1.73, 1.93], "O266": [1.79, -3.08, 0.36], "In38": [2.42, -0.94, -2.51], "O253": [-1.6, 3.41, -0.31], "Zn53": [-2.11, 2.54, -1.98], "Ga8": [-2.86, 3.23, 1.04], "Ga6": [0.7, -3.82, -2.21], "Zn47": [0.58, -4.34, 1.42]}, "PBEsol's initial-state changes of the near atoms' lines, with no hole, eV": {"O74 1s": 1.04, "Zn44 2p": 0.51, "O138 1s": 0.31, "O268 1s": 1.32, "Ga12 2p": 0.73, "O103 1s": 0.94, "Ga10 2p": 0.35, "O81 1s": 0.45, "O193 1s": 0.37, "O83 1s": 0.31, "O266 1s": 0.25, "In38 3d": 0.16, "O253 1s": 0.76, "Zn53 2p": 0.42, "Ga8 2p": 0.39, "Ga6 2p": 0.85, "Zn47 2p": 0.58}}], "agreement_of_the_functionals_on_the_changes": {"margin": 0.1, "all methods": {"on_each_atom's_sign": {"agree": 2, "disagree": 0}, "on_each_pair's_order": {"agree": 0, "disagree": 0, "too_close_to_tell": 1}}, "r²SCAN against HSE06": {"on_each_atom's_sign": {"agree": 2, "disagree": 0}, "on_each_pair's_order": {"agree": 1, "disagree": 0}, "mean_difference": -0.035, "mean_absolute_difference_as_percent_of_the_mean_size": 1.8, "mean_absolute_difference_in_changes_between_atoms_as_percent_of_their_mean_size": 7.1}, "PBEsol against HSE06": {"on_each_atom's_sign": {"agree": 2, "disagree": 0}, "on_each_pair's_order": {"agree": 0, "disagree": 0, "too_close_to_tell": 1}, "mean_difference": -0.175, "mean_absolute_difference_as_percent_of_the_mean_size": 9.2, "mean_absolute_difference_in_changes_between_atoms_as_percent_of_their_mean_size": 35.7}}, "median minutes for one hole on 32 CPUs, with each functional starting from the last one's orbitals": {"PBEsol": 7.3, "r²SCAN": 5.7, "HSE06": 58.6}, "run_times": ["single points of the ground state in VASP, in PBEsol, then r²SCAN, then HSE06, 2 runs (270 to 271 atoms): 6,063 to 8,538 s each on 32 vCPUs (AMD EPYC).", "single points with a core hole in VASP, in PBEsol, then r²SCAN, then HSE06, 11 runs (270 to 271 atoms): 3,872 to 5,340 s each on 32 vCPUs (AMD EPYC, Intel Xeon)."]}